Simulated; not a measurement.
{"material": "amorphous SiO₂/largely crystalline HfO₂ with an oxide layer of 75% C and 25% La", "family": "dipole layers between amorphous silica and largely crystalline hafnia", "design": {"dopant": "La", "codopant": "C", "share": 75}, "added_cations_1e14_per_cm2": {"C": 5.44, "La": 1.81}, "method": "Learned potentials made this structure. NEP89 quenched the two films, and PET-MAD relaxed them, and then, with every mass set to 25 u, melted the middle of the stack at 5000 K, held it at 3200 K for 4.5 ps, cooled it to 1400 K in 9 ps and then to 100 K, and relaxed it. r²SCAN at 500 eV (PAW, Γ point, dipole correction) then relaxed it for up to 12 steps, towards 0.12 eV/Å. Atoms tagged 0 stayed where the potentials put them, and those tagged 2 moved as one body. The undoped stacks' and crystalline oxides' values were calculated beforehand in the DFT code, with the same PAW files. A threshold shift is the vacuum step of a blank, which is the same stack with a layer of HfO₂, less this stack's. In trials with C alone, no chain of bonds joined the silica to the hafnia in 12 of 16 cells. The shift of such a cell is that of two separate faces with the oxide between them, and not of a bonded gate stack. About half of the carbon was free CO₂.", "check_against_measurements": "This method missed its check: for six elements, differences between mean shifts were 0.32 V off, where 0.25 was allowed and predicting no change gives 0.44. That supports a large change's direction, and not its size. The other quantities are unchecked.", "limits": "There is no silicon channel, gate metal or fixed charge, and the layer was put at the interface by hand. The potentials have no explicit long-range electrostatics. PET-MAD's energies favour large dipoles more than r²SCAN's do, so it probably exaggerates differences between layers. The slab's free faces can set its gap. The melt's height is fixed by an assumed volume for each oxide, which the added thickness mostly repeats.", "note": "This is one small glass. Its step scatters from glass to glass by 0.6 to 1.2 V, depending on the layer, so only the mean of many is a prediction. A state's shares are as the DFT code divides it among the atoms, and another division would give other shares.", "zero_of_the_shifts": "The blank only adds HfO₂ to HfO₂, which should shift nothing, yet its vacuum step lies 0.26 ± 0.05 V from that of the stack with no layer, for an unknown cause. So the zero of these shifts is unsure by about that much, and those from the blank were mostly more negative than the measured ones.", "r2SCAN": {"vacuum_step_hafnia_less_silica_eV": -1.88, "slab_gap_eV": 4.335, "highest_filled_state_shares": {"O": 0.96, "Si": 0.03, "Hf": 0.0, "C": 0.0, "La": 0.01}, "lowest_empty_state_shares": {"O": 0.38, "Si": 0.0, "Hf": 0.62, "C": 0.0, "La": 0.0}, "threshold_shift_V": 0.914, "largest_force_left_eV_per_angstrom": 0.111, "dopants": {"C": {"effective_coordination_number": 2.6, "oxygen_bond_angstrom": 1.24, "share_of_its_oxygens_on_Si": 0.0, "share_of_its_oxygens_on_Hf": 0.62}, "La": {"effective_coordination_number": 5.38, "oxygen_bond_angstrom": 2.387, "share_of_its_oxygens_on_Si": 0.17, "share_of_its_oxygens_on_Hf": 0.58}}, "Si_O_Si_bridges": 47, "oxygens_on_one_Si": 2, "O_O_bonds": 0}, "HSE06_on_that_structure": {"vacuum_step_hafnia_less_silica_eV": -1.995, "slab_gap_eV": 5.454}, "structure_from_the_learned_potentials": {"cell_angstrom": [10.5, 10.5, 30.0], "elements": "O Si Si Si O O O Si O O O O O O O Si O O Si Si O O Si O O Si O O Si O Si O Si O Si O O O Si O O O O O Si Si O O O Si O O O O Si O O Si O O O O O Si O Si O Si Si Si O O O O Hf O O O Hf Hf O Hf O Hf Hf O O Hf O O O O Hf O O O O Hf Hf O O O Hf O O Hf O O O O Hf O Hf Hf O O Hf Hf Hf O O O O O O O O O Hf O O Hf Hf Hf Hf O O O O Hf O O O O C O C O O O O O O O La La O O C C O O O C O C O", "tags": "00010101100101010011101101110001011110000001000010010101011110101100010112121211111222221212111212222222112122211212121121221211112122121122211111111111111111111111111", "positions_angstrom": [[7.743, 0.365, 5.498], [9.655, 6.299, 8.116], [7.18, 1.645, 6.373], [8.341, 5.308, 10.521], [1.966, 5.513, 5.7], [2.945, 4.048, 9.678], [10.245, 7.582, 7.331], [2.352, 9.433, 10.272], [2.218, 0.505, 10.709], [6.762, 8.245, 5.303], [7.498, 1.3, 7.951], [10.056, 0.767, 10.626], [8.402, 5.485, 7.466], [5.758, 7.256, 11.455], [0.429, 5.288, 8.038], [9.692, 0.812, 12.228], [3.124, 0.401, 6.724], [3.268, 7.054, 7.462], [10.388, 8.653, 11.977], [3.537, 5.232, 10.604], [6.838, 5.239, 9.838], [9.973, 4.476, 5.746], [6.136, 5.721, 11.267], [4.199, 8.214, 13.399], [5.882, 6.712, 7.291], [1.349, 6.018, 12.727], [7.638, 5.611, 12.008], [7.292, 10.046, 10.006], [1.796, 0.036, 7.594], [5.55, 1.588, 6.173], [4.544, 6.226, 8.049], [0.979, 8.702, 10.767], [3.195, 3.532, 8.141], [9.232, 6.418, 9.694], [10.402, 3.482, 11.691], [10.002, 2.304, 12.76], [9.192, 3.954, 10.711], [1.057, 1.199, 8.489], [6.973, 10.341, 8.5], [4.412, 6.795, 5.164], [4.245, 4.676, 7.666], [9.366, 8.758, 5.312], [4.045, 2.17, 8.249], [4.811, 4.806, 11.574], [7.913, 9.271, 5.892], [8.308, 4.665, 6.069], [7.144, 5.593, 5.265], [2.264, 9.379, 8.64], [3.748, 2.431, 17.178], [2.872, 6.86, 5.884], [5.365, 10.351, 8.142], [4.294, 6.322, 9.634], [7.734, 9.245, 7.541], [3.75, 8.906, 10.877], [6.051, 6.814, 5.679], [1.013, 2.853, 10.697], [7.751, 3.126, 6.043], [7.548, 9.747, 11.565], [8.765, 8.626, 11.63], [6.085, 9.565, 12.215], [2.119, 6.022, 14.11], [1.903, 3.441, 7.129], [0.314, 7.292, 12.726], [0.908, 4.65, 6.606], [2.38, 5.968, 11.451], [4.871, 8.49, 11.996], [0.64, 10.018, 6.623], [0.274, 8.526, 6.132], [4.538, 0.976, 7.291], [0.98, 1.358, 10.096], [1.712, 7.989, 5.494], [8.11, 0.548, 12.353], [4.668, 10.018, 15.823], [2.2, 5.781, 23.015], [7.255, 0.481, 19.125], [10.173, 2.286, 22.808], [1.086, 9.288, 19.104], [2.201, 9.282, 23.018], [1.754, 2.4, 20.598], [0.092, 6.306, 17.197], [5.01, 6.74, 16.955], [4.555, 5.528, 20.771], [6.642, 8.977, 19.255], [3.667, 9.28, 24.415], [6.331, 0.537, 23.313], [7.446, 2.288, 23.016], [4.919, 5.786, 22.831], [6.331, 7.535, 23.314], [8.831, 7.094, 17.762], [4.962, 0.534, 24.788], [3.463, 3.822, 20.84], [7.777, 4.037, 24.832], [10.416, 9.378, 20.68], [6.02, 4.19, 21.212], [8.354, 1.549, 17.706], [7.444, 9.287, 23.018], [10.488, 10.045, 16.262], [3.667, 2.28, 24.415], [8.924, 2.285, 24.396], [10.216, 7.536, 24.763], [7.775, 0.538, 24.831], [10.172, 5.784, 22.808], [3.666, 5.78, 24.413], [4.918, 9.286, 22.832], [9.556, 4.32, 17.127], [3.638, 0.53, 18.114], [2.519, 7.53, 24.832], [3.8, 9.138, 18.95], [2.519, 4.03, 24.831], [4.962, 7.532, 24.788], [1.087, 0.53, 23.296], [0.824, 2.119, 18.946], [7.685, 7.223, 19.388], [1.087, 4.03, 23.293], [1.012, 0.579, 21.235], [2.518, 0.53, 24.836], [5.156, 2.4, 20.657], [8.924, 5.784, 24.396], [10.241, 0.919, 17.816], [8.484, 5.315, 19.87], [10.217, 4.032, 24.764], [6.192, 7.347, 21.154], [10.214, 0.535, 24.764], [4.962, 4.034, 24.789], [9.084, 7.757, 20.637], [4.92, 2.287, 22.832], [5.884, 0.374, 21.035], [5.608, 3.563, 16.628], [10.199, 5.819, 20.73], [1.018, 7.549, 21.109], [2.201, 2.279, 23.017], [2.216, 7.676, 19.232], [1.086, 7.531, 23.293], [8.922, 9.285, 24.396], [5.059, 8.944, 20.629], [7.446, 5.786, 23.016], [5.88, 5.987, 18.884], [3.452, 1.358, 19.925], [7.777, 7.535, 24.83], [6.331, 4.036, 23.314], [10.172, 9.285, 22.808], [1.708, 7.443, 17.166], [3.636, 7.394, 20.782], [9.219, 10.399, 19.415], [5.804, 10.223, 15.627], [1.83, 9.416, 15.15], [4.85, 6.268, 18.078], [9.427, 6.394, 15.07], [7.168, 5.912, 14.932], [0.781, 6.035, 19.04], [5.571, 0.687, 18.088], [0.154, 2.496, 16.39], [0.014, 10.046, 12.861], [1.057, 4.562, 16.349], [3.28, 7.494, 15.242], [7.49, 3.779, 18.271], [6.922, 10.395, 15.439], [0.78, 4.11, 21.16], [0.127, 3.728, 16.597], [1.265, 10.031, 16.051], [1.933, 0.282, 16.926], [3.715, 6.003, 18.644], [5.039, 3.387, 18.739], [8.287, 6.158, 14.975], [0.402, 4.71, 12.573], [4.78, 3.125, 17.462], [7.095, 2.267, 19.943]]}, "structure_after_r2SCAN": {"cell_angstrom": [10.5, 10.5, 30.0], "elements": "O Si Si Si O O O Si O O O O O O O Si O O Si Si O O Si O O Si O O Si O Si O Si O Si O O O Si O O O O O Si Si O O O Si O O O O Si O O Si O O O O O Si O Si O Si Si Si O O O O Hf O O O Hf Hf O Hf O Hf Hf O O Hf O O O O Hf O O O O Hf Hf O O O Hf O O Hf O O O O Hf O Hf Hf O O Hf Hf Hf O O O O O O O O O Hf O O Hf Hf Hf Hf O O O O Hf O O O O C O C O O O O O O O La La O O C C O O O C O C O", "tags": "00010101100101010011101101110001011110000001000010010101011110101100010112121211111222221212111212222222112122211212121121221211112122121122211111111111111111111111111", "positions_angstrom": [[7.743, 0.365, 5.498], [9.655, 6.299, 8.116], [7.18, 1.645, 6.373], [8.28, 5.314, 10.489], [1.966, 5.513, 5.7], [2.923, 4.039, 9.678], [10.245, 7.582, 7.331], [2.274, 9.42, 10.282], [2.133, 0.488, 10.728], [6.762, 8.245, 5.303], [7.498, 1.3, 7.951], [9.984, 0.775, 10.589], [8.402, 5.485, 7.466], [5.676, 7.263, 11.492], [0.429, 5.288, 8.038], [9.618, 0.804, 12.19], [3.124, 0.401, 6.724], [3.268, 7.054, 7.462], [10.303, 8.643, 11.949], [3.497, 5.23, 10.604], [6.776, 5.29, 9.805], [9.973, 4.476, 5.746], [6.082, 5.743, 11.251], [4.175, 8.172, 13.504], [5.882, 6.712, 7.291], [1.258, 5.996, 12.702], [7.587, 5.622, 11.976], [7.24, 10.031, 10.012], [1.796, 0.036, 7.594], [5.55, 1.588, 6.173], [4.544, 6.226, 8.049], [0.874, 8.698, 10.717], [3.195, 3.532, 8.141], [9.214, 6.412, 9.693], [10.305, 3.476, 11.637], [9.923, 2.301, 12.713], [9.085, 3.926, 10.657], [1.057, 1.199, 8.489], [6.973, 10.341, 8.5], [4.412, 6.795, 5.164], [4.245, 4.676, 7.666], [9.366, 8.758, 5.312], [4.045, 2.17, 8.249], [4.773, 4.812, 11.574], [7.913, 9.271, 5.892], [8.308, 4.665, 6.069], [7.144, 5.593, 5.265], [2.264, 9.379, 8.64], [3.587, 2.237, 17.398], [2.872, 6.86, 5.884], [5.365, 10.351, 8.142], [4.255, 6.324, 9.633], [7.734, 9.245, 7.541], [3.624, 8.874, 10.978], [6.051, 6.814, 5.679], [0.94, 2.86, 10.664], [7.751, 3.126, 6.043], [7.457, 9.732, 11.576], [8.674, 8.607, 11.644], [5.992, 9.57, 12.226], [1.979, 5.958, 14.119], [1.903, 3.441, 7.129], [0.254, 7.292, 12.702], [0.908, 4.65, 6.606], [2.332, 5.947, 11.463], [4.783, 8.478, 12.069], [0.64, 10.018, 6.623], [0.274, 8.526, 6.132], [4.538, 0.976, 7.291], [0.924, 1.357, 10.086], [1.712, 7.989, 5.494], [8.04, 0.537, 12.342], [4.417, 9.822, 16.034], [2.062, 5.539, 23.192], [7.134, 0.25, 19.283], [10.036, 2.044, 22.985], [0.959, 9.027, 19.275], [2.063, 9.04, 23.195], [1.625, 2.168, 20.778], [0.002, 6.128, 17.337], [4.885, 6.59, 17.128], [4.45, 5.285, 20.933], [6.52, 8.746, 19.427], [3.529, 9.038, 24.592], [6.193, 0.295, 23.49], [7.308, 2.046, 23.193], [4.781, 5.544, 23.008], [6.193, 7.293, 23.491], [8.737, 6.938, 17.907], [4.824, 0.292, 24.965], [3.331, 3.602, 21.033], [7.639, 3.795, 25.009], [10.298, 9.143, 20.844], [5.902, 3.948, 21.391], [8.202, 1.318, 17.868], [7.306, 9.045, 23.195], [10.338, 9.829, 16.434], [3.529, 2.038, 24.592], [8.786, 2.043, 24.573], [10.078, 7.294, 24.94], [7.638, 0.296, 25.008], [10.034, 5.542, 22.985], [3.528, 5.538, 24.59], [4.78, 9.044, 23.009], [9.381, 4.154, 17.235], [3.506, 0.316, 18.281], [2.381, 7.288, 25.009], [3.665, 8.94, 19.15], [2.381, 3.788, 25.008], [4.824, 7.29, 24.966], [0.949, 0.288, 23.473], [0.694, 1.893, 19.127], [7.585, 7.001, 19.525], [0.949, 3.788, 23.47], [0.89, 0.337, 21.409], [2.38, 0.288, 25.013], [5.029, 2.157, 20.837], [8.786, 5.542, 24.573], [10.107, 0.718, 17.979], [8.37, 5.096, 19.999], [10.079, 3.79, 24.941], [6.068, 7.107, 21.331], [10.076, 0.293, 24.941], [4.824, 3.792, 24.966], [8.965, 7.522, 20.795], [4.782, 2.045, 23.009], [5.757, 0.134, 21.217], [5.36, 3.507, 16.84], [10.078, 5.589, 20.893], [0.897, 7.305, 21.29], [2.064, 2.037, 23.194], [2.11, 7.437, 19.394], [0.948, 7.289, 23.47], [8.785, 9.043, 24.573], [4.943, 8.705, 20.799], [7.308, 5.544, 23.194], [5.792, 5.767, 19.018], [3.322, 1.134, 20.105], [7.639, 7.293, 25.007], [6.193, 3.794, 23.491], [10.034, 9.043, 22.985], [1.642, 7.216, 17.315], [3.524, 7.149, 20.947], [9.105, 10.183, 19.589], [5.547, 10.011, 15.764], [1.684, 9.21, 15.322], [4.745, 6.067, 18.23], [9.442, 6.354, 15.188], [7.165, 5.95, 14.97], [0.645, 5.828, 19.195], [5.438, 0.466, 18.254], [-0.001, 2.308, 16.585], [-0.054, 10.041, 12.822], [0.898, 4.371, 16.468], [3.202, 7.313, 15.301], [7.335, 3.552, 18.419], [6.653, 10.167, 15.5], [0.638, 3.876, 21.33], [-0.042, 3.551, 16.738], [1.117, 9.817, 16.227], [1.778, 0.058, 17.119], [3.622, 5.77, 18.806], [4.9, 3.17, 18.952], [8.292, 6.157, 15.063], [0.281, 4.721, 12.506], [4.59, 2.972, 17.675], [6.959, 2.03, 20.105]]}, "run_times": ["melt and quench of 2 cells with the learned potential PET-MAD, 64 runs (167 atoms): 2,798 to 6,594 s each on 4 vCPUs (AMD EPYC, Intel Xeon).", "r²SCAN relaxation, 121 runs (167 atoms): 194 to 1,022 s each on 16 vCPUs (AMD EPYC, Intel Xeon).", "HSE06 single point, 4 runs (167 atoms): 457 to 934 s each on 16 vCPUs (AMD EPYC, Intel Xeon)."]}